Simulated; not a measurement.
{"title": "HF breaking the Si–C back bond of (*C)₃Si(OH), with H₂O as the proton's relay, on 4H-SiC(0001), with one OH on each top Si atom", "sort": "cleavage of a back bond", "process": "chemical etching, by neutral molecules or atoms in a vacuum, with no ions, light or solvent", "equation": "(*C)₃Si(OH) + HF(g) + H₂O(g) → (*C)₂SiF(OH) + *CH + H₂O(g)", "notation": "A star marks an atom that is bound to the rest of the solid, a dot a dangling bond, and (g) one molecule or atom in the gas.", "surface": "4H-SiC(0001), with one OH on each top Si atom.", "molecules": ["HF, hydrogen fluoride", "H₂O, water"], "series": [{"series": "A molecule breaks one of a surface atom's bonds (the proton's relay: H₂O; the surface: 4H-SiC(0001), with one OH on each top Si atom; the site: 1; the bond: to *C (a back bond); the atom's end groups: (OH); the atom's bonds to the solid: 3)", "what_changes": "the etchant", "here": "HF"}, {"series": "A molecule breaks one of a surface atom's bonds (the etchant: HF; the surface: 4H-SiC(0001), with one OH on each top Si atom; the site: 1; the bond: to *C (a back bond); the atom's end groups: (OH); the atom's bonds to the solid: 3)", "what_changes": "the proton's relay", "here": "H₂O"}, {"series": "A molecule breaks one of a surface atom's bonds (the etchant: HF; the proton's relay: H₂O; the atom's end groups: (OH); the atom's bonds to the solid: 3; the kind of bond: one to the solid)", "what_changes": "the surface and its site, and where an atom has unlike bonds the one that breaks", "here": "4H-SiC(0001), with one OH on each top Si atom; site 1; (*C)₃Si(OH); bond to *C (a back bond)"}], "method": {"slab": "The slab was cut from the bulk crystal, with 4 bilayers and an H-capped back. The lowest bilayer and its H are held. The best arrangements from annealing with the learned potential PET-MAD-S were at most 0.01 eV lower in DFT. For this record DFT relaxed all but the 36 held atoms of the slab's 132 (Si₄₈C₄₈H₂₄O₁₂), in a periodic cell of 10.65 by 10.65 Å at 120° (0.98 nm²) that is 27.5 Å high. The cell's sides and the held atoms' places were set beforehand, with our DFT code, another plane-wave PAW code.", "dft": "Plane-wave PAW DFT in VASP 6.6.1, with a cutoff of 500 eV, the Γ point alone, Gaussian smearing of 0.01 eV and a dipole correction. Each gas is one molecule in a box, at the same cutoff. The PAW datasets are VASP's C_GW_new, F_GW_new, H_GW, O_GW_new and Si, whose projectors are applied in real space on slabs. Structures were converged on r²SCAN+rVV10's own forces, to 0.03 eV/Å unless a doubt says otherwise, by our optimiser, in which a learned potential only chooses the next point. Each energy is then a single point from a fresh start, with its total moment held at a whole number. Where a closed shell on a slab had orbitals that polarise easily, or a narrow gap, a start with opposed moments was tried too, and a triplet if that won, if the gap was narrow or, in r²SCAN+rVV10, if one atom had filled and empty levels close together. A molecule with a small gap was tried at other total moments. Other methods began from r²SCAN+rVV10's moments, and on a slab kept an open shell's total. The lowest state is given, and that search can miss a lower one. The values in HSE06-D3(BJ), rev-vdW-DF2 and RPBE are such single points on r²SCAN+rVV10's structures, and not those methods' own minima or saddles. RPBE has no dispersion term, so can put a state that dispersion binds, as it does a large adsorbed molecule, far too high. Short launches in RPBE start each run, seed its spins, and print the charges of r²SCAN+rVV10's orbitals, which they then hold still. Their energies and forces, of which VASP can warn, aren't used. HSE06's exact exchange is on VASP's coarser grid (PRECFOCK = Fast), which by an estimate puts about 1% of such cases off by 0.02 to 0.05 eV, or over 10% of a small value.", "search": "Paths were searched with the potential PET-MAD (PET-MAD-S 1.6, learned from r²SCAN without spin), with D3(BJ) added. From 3 choices of reacting atoms it relaxed 156 poses with the bonds half made, tried to climb from 12 of them to saddles, and drove the bonds from 42 other starts, and found 5 paths, repeats included. 5 of the lowest paths were then tried in DFT. The record gives one that runs downhill from the gas if there is one, and otherwise the lowest, preferring those without side reactions. Each saddle has a negative curvature in DFT, and was followed down on both sides. A lower path, or another reaction altogether, may exist. Any barrier between the gas and the path's start wasn't searched for in DFT. Beside those counts, a second search from 24 new starts, with another learned potential, offered DFT one further path. The lowest product was also sought by a second search, from new starts. Adsorbed forms were then sought again, by 234 relaxations on PET-MAD, this time also keeping those in which a proton passes to a base. DFT relaxed none of the new forms.", "zero_point_terms": "They are harmonic, from the vibrations of 14 atoms at and around the reacting bonds, with all the others held. DFT's are from central differences of 0.03 Å, which soften the turning of an X–H, so that a free H₂'s or HF's reads up to about 200i cm⁻¹. "}, "known_errors": ["Where 17 saddles from the same search were set against experiments, mostly for small molecules on silicon and metals, r²SCAN+rVV10's energy from the gas was off by 0.38 eV on average (70% of their mean size), and too low in 16. Against seven measured activation energies of eliminations from silanes, halodisilanes and germanes in the gas, r²SCAN+rVV10 with zero-point terms was off by 0.18 eV on average (8%), and missed our mark on the changes between like reactions (0.28 eV off, or about 100% of their mean size). On those molecules ωB97M-V (7%) and CCSD(T) (5%) met our marks. The highest step of one atom's removal didn't predict the measured activation energies of eight whole etches of Si and SiO₂, and missed our mark. Three of those, all by halogens or their atoms, had a stage for which no path to a stable product was found, and the other five were off by 0.8 eV on average (about 80%). These checks, and any counts of repeated searches, are from calculations in our DFT code, another code. The quickest 26 of 28 steps that were searched afresh in both codes had the same sort of outcome, though in one a search found only a part of the path. Their r²SCAN+rVV10 barriers and other energies differed by a mean 0.018 eV (under 2%), and by at most 0.05 eV but for two reaction energies (0.13 and 0.28 eV), whose searches probably found different products. The other 2 weren't compared.", "In a random 44 steps with a whole barrier, a harder search from another seed moved that by a mean 0.04 eV (3%), and lowered no highest saddle by over 0.05 eV, but in two it found only a barrier 0.3 or 0.5 eV (5 or 48%) higher. Of eight with a partial or stray path, it lowered one by 1.05 eV (75% of those barriers' mean). Of 11 with no barrier, it gave a saddle in one. ", "Energies are electronic ones, extrapolated to no smearing, with no zero-point, thermal or entropy terms and no spin–orbit coupling. They hold for this slab and coverage, and the slab's size wasn't varied for this case.", "A lower adsorbed form may still lie nearby. "], "doubts": ["The full, ordered layer is an idealised ending. It ends on a hexagonally stacked bilayer, which is one of this polytype's two sorts of terrace."], "reacting_bonds": {"mechanism_searched": "The reacting Si atom gains F, and the C atom from which it parts gains H. The proton goes by way of H₂O, which takes it and gives up one of its own.", "site_and_mechanism": "by a relay", "bonds_to_form": ["Si85–F133", "O135–H134", "C73–H136"], "bonds_to_break": ["F133–H134", "O135–H136", "Si85–C73"]}, "outcome": "Three saddles were found on the path.", "values": [{"quantity": "barrier"}, {"quantity": "saddle's energy from the gas"}, {"quantity": "reverse barrier"}, {"quantity": "adsorption energy", "definition": "The energy of the path's start less that of the reactants apart. It's negative where the gas binds, before it reacts. Only places near the reacting sites were searched.", "eV": {"r²SCAN+rVV10": -1.11, "HSE06-D3(BJ)": -0.95, "rev-vdW-DF2": -0.97, "RPBE": -0.3}, "agreement": "The slab's 3 methods with dispersion agree on the sign, and span 0.16 eV, or 14% of r²SCAN+rVV10's value. RPBE, without dispersion, has the same sign as r²SCAN+rVV10.", "zero_point_term_to_add_eV": {"r²SCAN+rVV10": 0.18}}, {"quantity": "reaction energy", "definition": "The energy of the products apart less that of the reactants apart. It's negative where the step releases energy. The surface after was relaxed from this path's end, and may not be in its lowest form.", "eV": {"r²SCAN+rVV10": 1.54, "HSE06-D3(BJ)": 1.76, "rev-vdW-DF2": 1.71, "RPBE": 2.44}, "agreement": "The slab's 3 methods with dispersion agree on the sign, and span 0.22 eV, or 14% of r²SCAN+rVV10's value. RPBE, without dispersion, has the same sign as r²SCAN+rVV10.", "zero_point_term_to_add_eV": {"r²SCAN+rVV10": 0.12}}, {"quantity": "reaction energy to the lowest product found", "definition": "The same equation's energy, to the lowest product of a separate search over sites and conformers, which a learned potential proposed and DFT relaxed. No path to that product was calculated. This case's series take this value. Its route or site: by a relay. In it C82 is bonded to H136, Si70, Si94 and Si96; Si85 is bonded to F133, O109, C73 and C83; F133 is bonded to Si85; H136 is bonded to C82.", "eV": {"r²SCAN+rVV10": 1.32, "HSE06-D3(BJ)": 1.55, "rev-vdW-DF2": 1.48, "RPBE": 2.23}, "agreement": "The slab's 3 methods with dispersion agree on the sign, and span 0.23 eV, or 17% of r²SCAN+rVV10's value. RPBE, without dispersion, has the same sign as r²SCAN+rVV10."}, {"quantity": "reaction energy before anything leaves", "definition": "The energy of the path's end less that of the reactants apart.", "eV": {"r²SCAN+rVV10": 1.07, "HSE06-D3(BJ)": 1.35, "rev-vdW-DF2": 1.29, "RPBE": 2.39}, "agreement": "The slab's 3 methods with dispersion agree on the sign, and span 0.28 eV, or 26% of r²SCAN+rVV10's value. RPBE, without dispersion, has the same sign as r²SCAN+rVV10.", "zero_point_term_to_add_eV": {"r²SCAN+rVV10": 0.22}}, {"quantity": "desorption energy of what leaves", "definition": "The energy of the products apart less that of the path's end. It includes the surface's relaxation afterwards, and no barrier to it was searched for. In r²SCAN+rVV10 its surface after the step lies 0.22 eV above the lowest product found, so a better way to the gas may need up to that much less.", "eV": {"r²SCAN+rVV10": 0.47, "HSE06-D3(BJ)": 0.41, "rev-vdW-DF2": 0.41, "RPBE": 0.06}, "agreement": "The slab's 3 methods with dispersion agree on the sign, and span 0.06 eV, or 13% of r²SCAN+rVV10's value. RPBE, without dispersion, has the same sign as r²SCAN+rVV10.", "zero_point_term_to_add_eV": {"r²SCAN+rVV10": -0.09}}], "notes": ["No rate is given, since the barrier or the vibrations that were calculated don't support one."], "states": {"about": "All of these are r²SCAN+rVV10's, unless a key names another method. An atom's number is its place in the cell, and a bonded neighbour is any atom within about 1.3 times the sum of the covalent radii, which at a saddle can be a mere contact. Energies count from the surface before the step, with any arriving gas far away. An imaginary wavenumber is from DFT's curvature along a direction that the optimiser's model gave, so its size is roughly a lower limit. Stiff vibrations are the harmonic ones above 1300 cm⁻¹, of the atoms around the reacting bonds alone. A slab's gap and edges are those of the whole thin slab at its k-points, surface states and underside included, so they aren't the material's own. Where a molecule has no bound empty level, its LUMO is a state of its box. The dipole is the whole cell's, and is positive where its positive end is on top. Bader's charges are from VASP's smooth valence density, in basins that critic2 found, and in tests lay up to 0.23 e from those of our DFT code (about 6% of Si's, and 10% of H's). ", "in_order": [{"state": "the surface before the step", "is": "a minimum", "lengths_Å": {"Si85–C73": 1.87}, "stiff_vibrations_per_cm": [3648], "bonded_neighbours_Å": {"C73": "Si85 1.87, Si89 1.88, Si88 1.88, Si61 1.89", "Si85": "O109 1.65, C73 1.87, C83 1.88, C82 1.88"}, "bader_charges_e": {"C73": -2.77, "Si85": 2.89}, "gap_eV": {"r²SCAN+rVV10": 2.78, "HSE06-D3(BJ)": 3.38}, "band_edges_from_the_vacuum_eV": {"r²SCAN+rVV10": {"highest_filled": -5.79, "lowest_empty": -3.01}, "HSE06-D3(BJ)": {"highest_filled": -6.29, "lowest_empty": -2.91}}, "dipole_e_Å": -0.86}, {"state": "the first arriving gas", "is": "a molecule of HF", "lengths_Å": {"F133–H134": 0.92}, "stiff_vibrations_per_cm": [4055], "bonded_neighbours_Å": {"F133": "H134 0.92", "H134": "F133 0.92"}, "bader_charges_e": {"F133": -0.77, "H134": 0.77}, "homo_lumo_gap_eV": {"r²SCAN+rVV10": 9.72, "HSE06-D3(BJ)": 10.73}}, {"state": "the second arriving gas", "is": "a molecule of H₂O", "lengths_Å": {"O135–H136": 0.96}, "stiff_vibrations_per_cm": [1629, 3778, 3882], "bonded_neighbours_Å": {"O135": "H136 0.96, H137 0.96", "H136": "O135 0.96"}, "bader_charges_e": {"O135": -1.25, "H136": 0.62}, "homo_lumo_gap_eV": {"r²SCAN+rVV10": 7.19, "HSE06-D3(BJ)": 7.95}}, {"state": "the path's start", "is": "a minimum", "energy_eV": -1.11, "lengths_Å": {"Si85–F133": 3.97, "O135–H134": 1.4, "C73–H136": 3.95, "F133–H134": 1.02, "O135–H136": 0.99, "Si85–C73": 1.88}, "stiff_vibrations_per_cm": [1327, 1690, 2270, 3356, 3442, 3734], "bonded_neighbours_Å": {"C73": "Si89 1.88, Si85 1.88, Si88 1.89, Si61 1.91", "Si85": "O109 1.64, C83 1.88, C73 1.88, C82 1.88", "F133": "H134 1.02", "H134": "F133 1.02", "O135": "H137 0.97, H136 0.99", "H136": "O135 0.99"}, "bader_charges_e": {"C73": -2.76, "Si85": 2.9, "F133": -0.8, "H134": 0.73, "O135": -1.29, "H136": 0.68, "sum over the atoms from the gas": -0.01}, "gap_eV": {"r²SCAN+rVV10": 2.77, "HSE06-D3(BJ)": 3.37}, "dipole_e_Å": -1.11}, {"state": "saddle 1", "is": "a saddle", "energy_eV": 2.25, "lengths_Å": {"Si85–F133": 3.62, "O135–H134": 1.03, "C73–H136": 1.28, "F133–H134": 1.44, "O135–H136": 1.59, "Si85–C73": 1.95}, "angles_deg": {"H134–F133–Si85": 67, "C73–Si85–F133": 95, "F133–H134–O135": 168, "H136–O135–H134": 110, "O135–H136–C73": 174, "Si85–C73–H136": 81}, "imaginary_wavenumber_per_cm": 450, "stiff_vibrations_per_cm": [1686, 2470, 2798, 3647], "bonded_neighbours_Å": {"C73": "H136 1.28, Si88 1.93, Si89 1.94, Si85 1.95, Si61 2.32", "Si85": "O109 1.62, C83 1.86, C82 1.86, C73 1.95", "F133": "none", "H134": "O135 1.03", "O135": "H137 0.97, H134 1.03", "H136": "C73 1.28"}, "bader_charges_e": {"C73": -2.41, "Si85": 2.89, "F133": -0.78, "H134": 0.7, "O135": -1.29, "H136": 0.36}, "gap_eV": {"r²SCAN+rVV10": 2.62, "HSE06-D3(BJ)": 3.23}, "dipole_e_Å": -1.41}, {"state": "intermediate 1", "is": "a minimum", "energy_eV": 1.44, "lengths_Å": {"Si85–F133": 3.61, "O135–H134": 0.97, "C73–H136": 1.13, "F133–H134": 1.99, "O135–H136": 3.49, "Si85–C73": 1.99}, "other_bonds_since_the_reactants": "Si89–H136 formed"}, {"state": "saddle 2", "is": "a saddle", "energy_eV": 2.64, "lengths_Å": {"Si85–F133": 2.11, "O135–H134": 0.96, "C73–H136": 1.14, "F133–H134": 4.39, "O135–H136": 3.87, "Si85–C73": 1.97}, "angles_deg": {"H134–F133–Si85": 112, "C73–Si85–F133": 78, "F133–H134–O135": 105, "H136–O135–H134": 89, "O135–H136–C73": 154, "Si85–C73–H136": 83}, "stiff_vibrations_per_cm": [1622, 2516, 3442, 3795, 3817], "bonded_neighbours_Å": {"C73": "H136 1.14, Si85 1.97, Si88 1.98, Si89 1.99, Si61 1.99", "Si85": "O109 1.67, C82 1.88, C83 1.92, C73 1.97, F133 2.11", "F133": "Si85 2.11", "H134": "O135 0.96", "O135": "H134 0.96, H137 0.98", "H136": "C73 1.14, Si89 1.85"}, "bader_charges_e": {"C73": -2.38, "Si85": 2.9, "F133": -0.86, "H134": 0.63, "O135": -1.27, "H136": 0.27}, "gap_eV": {"r²SCAN+rVV10": 2.76, "HSE06-D3(BJ)": 3.36}, "dipole_e_Å": -0.89, "other_bonds_since_the_reactants": "Si89–H136 formed"}, {"state": "intermediate 2", "is": "a minimum", "energy_eV": 2.61, "lengths_Å": {"Si85–F133": 1.82, "O135–H134": 0.96, "C73–H136": 1.13, "F133–H134": 4.39, "O135–H136": 3.88, "Si85–C73": 1.97}, "other_bonds_since_the_reactants": "Si88–H136 and Si89–H136 formed"}, {"state": "saddle 3", "is": "a saddle", "energy_eV": 2.61, "lengths_Å": {"Si85–F133": 1.82, "O135–H134": 0.96, "C73–H136": 1.13, "F133–H134": 4.24, "O135–H136": 3.8, "Si85–C73": 2.02}, "angles_deg": {"H134–F133–Si85": 118, "C73–Si85–F133": 80, "F133–H134–O135": 105, "H136–O135–H134": 88, "O135–H136–C73": 155, "Si85–C73–H136": 78}, "stiff_vibrations_per_cm": [1625, 2533, 3422, 3806, 3817], "bonded_neighbours_Å": {"C73": "H136 1.13, Si61 1.96, Si88 1.97, Si89 1.98, Si85 2.02", "Si85": "O109 1.70, F133 1.82, C82 1.89, C83 1.97, C73 2.02", "F133": "Si85 1.82", "H134": "O135 0.96", "O135": "H134 0.96, H137 0.98", "H136": "C73 1.13, Si89 1.82"}, "bader_charges_e": {"C73": -2.37, "Si85": 2.92, "F133": -0.88, "H134": 0.62, "O135": -1.26, "H136": 0.26}, "gap_eV": {"r²SCAN+rVV10": 2.75, "HSE06-D3(BJ)": 3.35}, "dipole_e_Å": -0.87, "other_bonds_since_the_reactants": "Si89–H136 formed"}, {"state": "the path's end", "is": "a minimum", "energy_eV": 1.07, "lengths_Å": {"Si85–F133": 1.61, "O135–H134": 0.96, "C73–H136": 1.08, "F133–H134": 2.94, "O135–H136": 4.9, "Si85–C73": 2.89}, "stiff_vibrations_per_cm": [1611, 3033, 3186, 3609, 3825], "bonded_neighbours_Å": {"C73": "H136 1.08, Si61 1.85, Si88 1.86, Si89 1.86", "Si85": "F133 1.61, O109 1.64, C82 1.90, C83 1.91", "F133": "Si85 1.61", "H134": "O135 0.96", "O135": "H134 0.96, H137 0.97", "H136": "C73 1.08"}, "bader_charges_e": {"C73": -2.0, "Si85": 2.96, "F133": -0.86, "H134": 0.64, "O135": -1.27, "H136": -0.12}, "gap_eV": {"r²SCAN+rVV10": 2.73, "HSE06-D3(BJ)": 3.34}, "dipole_e_Å": -1.01}, {"state": "the surface after the step", "is": "a minimum", "lengths_Å": {"Si85–F133": 1.6, "C73–H136": 1.08, "Si85–C73": 2.91}, "stiff_vibrations_per_cm": [3019, 3198], "bonded_neighbours_Å": {"C73": "H136 1.08, Si61 1.84, Si88 1.85, Si89 1.86", "Si85": "F133 1.60, O109 1.64, C82 1.90, C83 1.91", "F133": "Si85 1.60", "H136": "C73 1.08"}, "bader_charges_e": {"C73": -2.02, "Si85": 2.97, "F133": -0.86, "H136": -0.1}, "gap_eV": {"r²SCAN+rVV10": 2.73, "HSE06-D3(BJ)": 3.34}, "band_edges_from_the_vacuum_eV": {"r²SCAN+rVV10": {"highest_filled": -6.0, "lowest_empty": -3.27}, "HSE06-D3(BJ)": {"highest_filled": -6.52, "lowest_empty": -3.18}}, "dipole_e_Å": -0.97}, {"state": "the leaving gas", "is": "a molecule of H₂O", "lengths_Å": {"O135–H134": 0.96}, "stiff_vibrations_per_cm": [1638, 3782, 3885], "bonded_neighbours_Å": {"H134": "O135 0.96", "O135": "H134 0.96, H137 0.96"}, "bader_charges_e": {"H134": 0.62, "O135": -1.24}, "homo_lumo_gap_eV": {"r²SCAN+rVV10": 7.19, "HSE06-D3(BJ)": 7.96}}]}, "structures": {"about": "Positions in Å of the reacting groups and the atoms that hold them, with the vacuum along +z. The minima and saddles are r²SCAN+rVV10's. The slab is periodic in its plane, so two bonded atoms may be printed a cell apart.", "the path's start": "Si61 -0.89 4.61 12.78; C73 -0.88 4.60 14.68; C82 -3.55 3.09 14.64; C83 -3.54 6.16 14.65; Si85 -2.67 4.62 15.28; Si88 0.02 3.05 15.26; Si89 -0.01 6.16 15.26; O109 -2.79 4.78 16.91; F133 -1.48 3.66 18.94; H134 -0.58 4.12 19.05; O135 0.65 4.80 19.06; H136 0.52 5.41 18.29; H137 1.32 4.20 18.70", "saddle 1": "Si61 -0.89 4.61 12.76; C73 -0.89 4.59 15.09; C82 -3.56 3.06 14.65; C83 -3.56 6.18 14.63; Si85 -2.82 4.63 15.34; Si88 0.08 2.93 15.29; Si89 0.07 6.25 15.35; O109 -3.22 4.78 16.90; F133 -2.74 3.21 18.67; H134 -1.58 4.02 18.37; O135 -0.81 4.56 17.95; H136 -0.92 4.55 16.37; H137 -0.02 4.00 18.02", "saddle 2": "Si61 -0.88 4.62 12.79; C73 -0.90 4.60 14.79; C82 -3.57 3.06 14.70; C83 -3.56 6.16 14.65; Si85 -2.77 4.59 15.42; Si88 0.07 2.96 15.30; Si89 0.05 6.28 15.26; O109 -3.17 5.11 16.96; F133 -1.85 3.24 16.76; H134 0.98 5.23 19.46; O135 1.44 5.87 18.91; H136 -0.68 4.70 15.90; H137 2.00 5.35 18.30", "saddle 3": "Si61 -0.88 4.62 12.80; C73 -0.87 4.61 14.76; C82 -3.58 3.06 14.69; C83 -3.55 6.14 14.68; Si85 -2.75 4.55 15.51; Si88 0.06 2.96 15.29; Si89 0.07 6.28 15.25; O109 -3.27 5.15 17.01; F133 -1.89 3.41 16.64; H134 0.87 5.04 19.41; O135 1.37 5.69 18.91; H136 -0.68 4.74 15.86; H137 1.94 5.17 18.30", "the path's end": "Si61 -0.81 4.61 12.69; C73 -0.66 4.60 14.54; C82 -3.63 3.09 14.80; C83 -3.61 6.13 14.83; Si85 -3.22 4.60 15.89; Si88 0.04 3.03 15.23; Si89 0.04 6.17 15.26; O109 -4.12 4.63 17.26; F133 -1.86 4.53 16.74; H134 -0.05 4.25 19.05; O135 0.69 4.85 18.91; H136 -1.73 4.61 14.66; H137 1.29 4.37 18.32"}, "run_times": ["search for the step's paths with the learned potential PET-MAD and D3(BJ) (137 atoms): 14,532 s on 16 vCPUs (AMD EPYC).", "starts for a second search with the learned potential PET-MAD and D3(BJ) (137 atoms): 667 s on 8 vCPUs (AMD EPYC).", "searches for saddles and their ends with a learned potential, and not DFT (137 atoms): 308 s on one shared H100.", "single points on a second search's paths with the learned potential PET-MAD and D3(BJ) (137 atoms): 120 s on 4 vCPUs (AMD EPYC).", "r²SCAN+rVV10 relaxation in VASP, with the learned potential PET-MAD choosing the steps, 13 runs (132 to 137 atoms): 194 to 621 s each on 32 vCPUs (AMD EPYC, Intel Xeon).", "r²SCAN+rVV10 single point in VASP, after a rough start in RPBE, 20 runs (132 to 137 atoms): 188 to 858 s each on 32 vCPUs (AMD EPYC, Intel Xeon).", "r²SCAN+rVV10 relaxation of a molecule in VASP, with the learned potential PET-MAD choosing the steps, 3 runs (2 to 3 atoms): 65 to 112 s each on 8 vCPUs (AMD EPYC, Intel Xeon).", "r²SCAN+rVV10 single point of a molecule in VASP, after a rough start in RPBE, 3 runs (2 to 3 atoms): 91 to 112 s each on 8 vCPUs (AMD EPYC).", "r²SCAN+rVV10 search for saddles and their ends in VASP, with the learned potential PET-MAD choosing the steps (137 atoms): 11,284 s on 32 vCPUs (AMD EPYC).", "search for the lowest product with the learned potential PET-MAD and D3(BJ), 2 runs (134 to 137 atoms): 523 to 654 s each on 16 vCPUs (AMD EPYC).", "first guesses at the step's saddles with the learned potential PET-MAD and D3(BJ) (134 atoms): 401 s on 16 vCPUs (AMD EPYC).", "relaxations with a learned potential, and not DFT (134 atoms): 68 s on one shared H100.", "checks of the proposed structures with the learned potential PET-MAD and D3(BJ) (134 atoms): 23 s on 8 vCPUs (AMD EPYC).", "rev-vdW-DF2 single point in VASP, after a rough start in RPBE, 8 runs (132 to 137 atoms): 170 to 253 s each on 16 vCPUs (AMD EPYC, Intel Xeon).", "RPBE single point in VASP, after a rough start in RPBE, 8 runs (132 to 137 atoms): 114 to 157 s each on 16 vCPUs (AMD EPYC, Intel Xeon).", "HSE06-D3(BJ) single point in VASP, after a rough start in RPBE, 8 runs (132 to 137 atoms): 271 to 983 s each on 32 vCPUs (AMD EPYC, Intel Xeon).", "rev-vdW-DF2 single point of a molecule in VASP, after a rough start in RPBE, 3 runs (2 to 3 atoms): 31 to 38 s each on 8 vCPUs (AMD EPYC, Intel Xeon).", "RPBE single point of a molecule in VASP, after a rough start in RPBE, 3 runs (2 to 3 atoms): 14 to 20 s each on 8 vCPUs (AMD EPYC, Intel Xeon).", "HSE06-D3(BJ) single point of a molecule in VASP, after a rough start in RPBE, 3 runs (2 to 3 atoms): 18 to 30 s each on 8 vCPUs (AMD EPYC, Intel Xeon).", "r²SCAN+rVV10 force constants by finite differences in VASP, 7 runs (132 to 137 atoms): 2,853 to 6,916 s each on 32 vCPUs (AMD EPYC, Intel Xeon).", "r²SCAN+rVV10 force constants by finite differences in VASP, 3 runs (2 to 3 atoms): 263 to 425 s each on 8 vCPUs (AMD EPYC, Intel Xeon).", "search for adsorbed complexes with the learned potential PET-MAD and D3(BJ), 2 runs (137 atoms): 909 to 939 s each on 16 vCPUs (AMD EPYC)."]}